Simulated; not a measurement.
{"formula": "Pd2PtTe6", "space_group": "C2/m", "property": "Bader charges", "method": {"name": "r²SCAN+rVV10, with Bader's analysis of the density", "program": "our DFT code", "known_error": "In our tests on over 100 crystals, our DFT code's and VASP's mean charges of an element differed by 0.01 e in the median, and by about 0.3 e at most, in perchlorates, where our DFT code's match a calculation with all the electrons."}, "notes": ["Sites are numbered by element in the order of the structure's list, and are given only where an element's atoms differ by 0.05 e or more.", "A Bader charge is not an oxidation state: in a salt it's usually smaller, and in an alloy it also counts how the atoms share the space.", "Our own script averages the atoms' charges, and gives any maximum of the density on a bond between two like atoms of a non-metal or metalloid to those atoms.", "Electrons between the atoms, as in an electride, count as an atom's unless the density has a maximum there.", "The values leave out spin–orbit coupling."], "values": {"mean_charges_e": {"Pd": -0.15, "Pt": -0.43, "Te": 0.12}, "charges_of_unlike_sites_e": {"Te1": 0.13, "Te2": 0.06, "Te3": 0.18}, "mean_basin_volumes_Å3": {"Pd": 17.8, "Pt": 20.3, "Te": 30.7}}, "structure": {"cell": {"a": 16.662, "b": 3.974, "c": 7.323, "beta": 98.07}, "sites": [["Pd", "4i", 0.3333, 0, 0.668], ["Pt", "2a", 0, 0, 0], ["Te", "4i", 0.1618, 0, 0.0818], ["Te", "4i", 0.1712, 0, 0.5822], ["Te", "4i", 0.4956, 0, 0.7528]], "relaxed_in": "r²SCAN+rVV10", "starting_structure": "a calculated one from the Alexandria database"}, "ground_state": {"method": "r²SCAN+rVV10", "program": "our DFT code", "energy_above_hull_meV_per_atom": 53, "magnetic_order": "none"}, "run_times": {"this_property": ["Our DFT code, r²SCAN+rVV10 single point with Bader charges (9 atoms, 450 k-points): 20 s on 16 vCPUs (AMD EPYC)."]}}